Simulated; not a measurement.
{"formula": "K2LiNpS4", "space_group": "P2/m", "property": "Mössbauer parameters", "of": {"nucleus": "237Np"}, "method": {"name": "r²SCAN", "program": "dft", "known_error": "In our tests its isomer shifts missed 6 measured ones by 6 mm/s on average, of a range of 92."}, "notes": ["The parameters are for atoms at rest. They are calculated with harder PAW data than usual. Velocities are for the γ ray of 59.54 keV. The coupling is eQVzz, for the ground level's tabulated quadrupole moment Q of +3886 mb (Stone, IAEA, INDC(NDS)-0833, 2021).", "The isomer shift is against NpAl₂, from the density at the nucleus by a straight line that is fitted to the measured shifts of 6 sites. So few sites, of which only one is in a metal, make the known error itself unsure. The one of Np(VI) was missed by 16 mm/s when it was left out of the fit. We haven't compared this nucleus's calculated couplings with measured ones.", "Spin–orbit coupling is left out, which can move the gradients at and beside Np. In our tests it moved some heavy elements' by next to nothing, and Bi's in Bi₂Se₃ by over half.", "The gradients are those of the magnetic state, whose order, uneven filling of the orbitals or slight distortion can give a site a gradient or an asymmetry that the structure's symmetry forbids.", "The remaining notes are on the crystal's structure and ground state.", "A partly filled 5f shell has several states in r²SCAN, and a calculation can end in one that is up to 0.1 eV per atom above the lowest, with another gap and another ranking of the magnetic orders.", "The ground state's moments on neptunium are the spins alone, without the orbital moments that spin–orbit coupling brings. The real moments on neptunium, and their order, may be quite different, or they may vanish.", "r²SCAN puts the filled 5f levels of neptunium too high and the empty ones too low, so the real gap may be much wider than r²SCAN's.", "With spin–orbit coupling a gap in r²SCAN is usually too narrow, so it needn't be nearer the real one than the gap without.", "r²SCAN can choose the wrong magnetic order, or give one to a crystal that really has none."], "structure": {"cell": {"a": 6.688, "b": 4.083, "c": 7.577, "beta": 107.24}, "sites": [["K", "1a", 0, 0, 0], ["K", "1e", 0.5, 0.5, 0], ["Li", "1f", 0, 0.5, 0.5], ["Np", "1g", 0.5, 0, 0.5], ["S", "2m", 0.2572, 0, 0.6963], ["S", "2n", 0.2721, 0.5, 0.302]], "relaxed_in": "r²SCAN", "starting_structure": "a calculated one from the Alexandria database"}, "values": {"sites": {"Np": {"isomer_shift_mm_per_s": -18, "quadrupole_coupling_mm_per_s": null}}}, "ground_state": {"method": "r²SCAN", "program": "dft", "energy_above_hull_meV_per_atom": 82, "magnetic_order": "antiferromagnetic"}, "notes_on_the_results": {"notes": ["At Np the calculation gives a quadrupole coupling eQVzz of −23.94 mm/s, from Vzz = −12.2 along b and η = 0.96, with Vzz in 10²¹ V/m².", "No quadrupole coupling is given as a value, since the f shell may be partly filled, and this calculation can't be relied on for which of its orbitals are filled.", "No hyperfine field is given, since at Np it usually comes mostly from the 5f electrons' orbital moment, which needs spin–orbit coupling."]}, "run_times": {"this_property": ["r²SCAN single point with electric field gradients (16 atoms, 120 k-points, spin-polarised, 800 eV cutoff): 1.8 min on 16 vCPUs (Intel Xeon)."]}}